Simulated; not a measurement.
{"formula": "CuMo6Se6", "space_group": "C2/m", "property": "relaxed structure and formation energy", "method": {"name": "r²SCAN+rVV10", "program": "dft", "known_error": "On layered crystals in our tests, it missed measured formation enthalpies by 0.08 eV per atom and volumes by 1.9% on average. Its competing phases and elements may have used any of our builds. Put on one zero, their energies agreed within 0.13 meV per atom in nine of ten, but about one magnetic run in fifty ended in another state."}, "notes": ["The hull is built from a list of measured and predicted phases of these elements, in the same method. Most of those were relaxed by a learned potential and then loosely by DFT, which in a few left the potential's cell as it was.", "In our tests the cohesive energies of 22 transition metals missed by 0.4 eV per atom on average, and a compound carries its elements' errors in proportion.", "The states at the Fermi level are averaged over about 0.1 eV.", "A label such as Mo1 counts that element's sites, in the structure's order.", "The formation energy is relative to fcc Cu, bcc Mo and trigonal Se.", "Our list of phases has no other structure of this formula, so none was compared."], "structure": {"cell": {"a": 16.432, "b": 4.46, "c": 8.74, "beta": 121.76}, "sites": [["Cu", "2a", 0, 0, 0], ["Mo", "4i", 0.1416, 0, 0.3734], ["Mo", "4i", 0.2944, 0, 0.7048], ["Mo", "4i", 0.3154, 0, 0.4231], ["Se", "4i", 0.1241, 0, 0.6526], ["Se", "4i", 0.1648, 0, 0.0908], ["Se", "4i", 0.4657, 0, 0.7465]], "relaxed_in": "r²SCAN+rVV10", "before_relaxation": {"source": "a guess, made by putting other elements into a known structure and scaling its cell", "space_group": "C2/m", "cell": {"a": 17.086, "b": 4.489, "c": 8.939, "beta": 118.75}, "sites": [["Cu", "2a", 0, 0, 0], ["Mo", "4i", 0.1516, 0, 0.3768], ["Mo", "4i", 0.2844, 0, 0.6898], ["Mo", "4i", 0.3157, 0, 0.4315], ["Se", "4i", 0.1138, 0, 0.642], ["Se", "4i", 0.1836, 0, 0.0987], ["Se", "4i", 0.4604, 0, 0.7474]]}}, "values": {"formation_energy_eV_per_atom": -0.439, "energy_above_hull_meV_per_atom": 83, "cohesive_energy_eV_per_atom": 4.77, "band_gap_eV": 0.0, "states_at_fermi_level_per_eV_per_atom": 0.38, "unenhanced_sommerfeld_coefficient_mJ_per_K2_per_mol_of_atoms": 0.9, "density_g_per_cm3": 6.79, "volume_Å3_per_atom": 20.95, "magnetic_order": "none", "dimensions_of_bonding": 2, "is_polar": false, "nearest_neighbours_Å": {"Cu–Se": 2.39, "Mo–Se": 2.59}, "neighbours": {"Cu": "6 Se (2 at 2.39 and 4 at 2.98 Å, the nearest two 180° apart) and 2 Mo at 2.84 Å [CuSe₆ octahedron, uneven bonds, angles 83 to 97°]", "Mo1": "4 Se (1 at 2.60 and 3 at 2.69 Å), 6 Mo (2 at 2.65 and 4 at 2.70 Å) and 1 Cu at 2.84 Å", "Mo2 and Mo3": "4 Se at 2.59 to 2.71 Å and 6 Mo at 2.65 to 2.71 Å", "Se1": "4 Mo (1 at 2.59, 1 at 2.60 and 2 at 2.66 Å)", "Se2": "1 Cu at 2.39 Å and 4 Mo (1 at 2.64, 1 at 2.69 and 2 at 2.71 Å)", "Se3": "4 Mo (1 at 2.60, 1 at 2.64 and 2 at 2.69 Å) and 2 Cu at 2.98 Å"}, "lowest_mixture_of_other_formulas": [{"formula": "MoSe2", "space_group": "R3m", "share_of_atoms": 0.692, "formation_energy_eV_per_atom": -0.754, "structure_is_from": "the Materials Project"}, {"formula": "Mo", "share_of_atoms": 0.231}, {"formula": "Cu", "share_of_atoms": 0.077}], "energy_above_that_mixture_meV_per_atom": 83}, "notes_on_the_results": {"notes": ["DFT reaches this structure both by itself and after a learned potential has taken the relaxation's first steps. No distortion of lower symmetry was looked for, except any that an order of spins or orbitals brings, so the crystal may be unstable against one.", "Through its 6 Se, Cu shares faces with 2 Mo, edges with 2 Cu and 4 Mo, and corners with 10 Mo. Through its 4 Se, Mo1 shares a face with 1 Cu, edges with 4 Mo, and corners with 2 Cu and 4 Mo (Mo–Se–Mo 60 to 112°). Through its 4 Se, Mo2 shares edges with 2 Cu and 4 Mo, and corners with 4 Mo (Mo–Se–Mo 61 to 111°). Through its 4 Se, Mo3 shares edges with 4 Mo, and corners with 3 Cu and 4 Mo (Mo–Se–Mo 60 to 114°).", "The strongest bonds, judged by their lengths, form layers, and the shortest contact between those is Se–Se at 3.51 Å.", "No lower state came from starting with parallel spins."]}, "run_times": {"relaxation_and_ground_state": ["The learned potential PET-MAD, first guess at the structure, which DFT may not use (13 atoms): 14 s on 4 vCPUs (Intel Xeon).", "r²SCAN+rVV10 single point, 2 runs (13 atoms, spin-polarised): 19 s (36 k-points) and 21 s (40 k-points) on 4 vCPUs (AMD EPYC).", "r²SCAN+rVV10 single point, 3 runs (13 atoms, 135 k-points, light settings): from 8 s to 14 s (spin-polarised) on 16 vCPUs (AMD EPYC), summing to 31 s.", "r²SCAN+rVV10 relaxation, 4 runs (13 atoms): from 10 s (48 k-points, 4 steps) to 23 s (400 k-points, 2 steps) on 16 vCPUs, summing to 65 s.", "r²SCAN+rVV10 single point with band energies (13 atoms, 189 k-points, bands at 258 k-points): 26 s on 16 vCPUs (Intel Xeon).", "Together these used 36 vCPU-minutes."]}}